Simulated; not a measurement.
{"formula": "Mg9Si5", "space_group": "R-3", "property": "spin–orbit splittings at the band edges", "method": {"name": "r²SCAN with spin–orbit coupling", "program": "dft", "known_error": "In our tests on 11 semiconductors with no atom heavier than tellurium, r²SCAN's split-off energies were typically 5% under the measured ones (in Carrier and Wei, arXiv:cond-mat/0403409), while its gaps are usually too narrow, and its spin splittings have had only one test against measurement (Sakano et al., arXiv:1205.3005)."}, "notes": ["The bands, and so the gap, were made self-consistent with spin–orbit coupling, with no atom moved.", "The crystal has an inversion, which with time reversal keeps every level twofold, so no band's spins are split.", "Coordinates of k are in the reciprocal axes of the conventional cell."], "caution": "The crystal's structure or ground state is in some doubt; see the notes after the results.", "structure": {"cell": {"a": 12.355, "c": 12.43}, "sites": [["Mg", "18f", 0.073, 0.2344, 0.0822], ["Mg", "18f", 0.0764, 0.2272, 0.7514], ["Mg", "18f", 0.0757, 0.2338, 0.416], ["Si", "6c", 0, 0, 0.1478], ["Si", "6c", 0, 0, 0.3492], ["Si", "18f", 0.0011, 0.337, 0.2499]], "relaxed_in": "r²SCAN", "starting_structure": "a guess, made by putting other elements into another crystal's structure, and relaxing or resizing it with learned potentials"}, "values": {"r²SCAN_gap_without_the_coupling_eV": 0.33, "r²SCAN_gap_with_the_coupling_eV": 0.33, "valence_top_at": "Γ", "conduction_bottom_at": "zone-boundary point k = (0.5, 0.5, 0)", "valence_spin_splitting_meV": 0, "valence_spin_splitting_coefficient_α_eV_Å": 0, "conduction_spin_splitting_meV": 0, "conduction_spin_splitting_coefficient_α_eV_Å": 0}, "ground_state": {"method": "r²SCAN", "program": "dft", "energy_above_hull_meV_per_atom": 69, "magnetic_order": "none"}, "notes_on_the_results": {"notes": ["Without the coupling, neither edge is a threefold level that lies clear of the other bands, so no split-off energy is given.", "The remaining notes are on the crystal's structure and ground state.", "In r²SCAN, a gap as narrow as this crystal's is often half the real one, or less."]}, "run_times": {"this_property": ["r²SCAN+SOC single point with band energies (28 atoms, 54 k-points, with a search for the band edges over many further k-points): 65 s on 16 vCPUs (AMD EPYC)."]}}